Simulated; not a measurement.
{"material": "amorphous Ta₀.₉Ga₀.₁O₂.₄ on 4H-SiC", "family": "amorphous insulators on GaN and silicon carbide", "design": {"channel": "4H-SiC", "host": "Ta", "guest": "Ga", "share": 0.1, "nitrogen": 0}, "what": "one periodic stack of amorphous Ta₀.₉Ga₀.₁O₂.₄ and 4H-SiC(0001), with two interfaces", "formula": "Ga3Ta25C120H24O79Si120", "method": "Quenched from the melt with the learned potential PET-MAD, and partly relaxed in r²SCAN with the channel's inner planes held. The barriers use this stack's line-up, HSE06 edges for the channel, and dielectric-dependent PBE0 edges for the vibrating glass. The channel is two mirrored halves, whose backs are capped with hydrogen and face each other across a gap.", "check_against_measurements": {"summary": "Barriers for holes were compared with 18 photoemission values from three groups, mostly of simple oxides on GaN. A change of insulator within one group's values was 0.63 eV off, against 1.03 eV for predicting no change, but among the metal oxides alone it was hardly better than predicting no change. Barriers for electrons failed the same check (1.6 eV off, no better than no change), and oxynitrides, the interface's own dipole and the other properties are unchecked.", "properties": {"barrier for holes": {"bar": "missed, with an error in a change of 0.63 eV, where 0.5 was allowed and predicting no change gives 1.03", "least_change_taken_as_resolved": "0.65 eV"}}, "failed": {"barrier for electrons": "an error in a change of 1.63 eV, against a bar of 0.50 and 1.60 for predicting no change"}}, "known_limit": "Against 12 measured cases on GaN and SiC, ten of this method's conduction edges were within about 0.8 eV, as often high as low. MgO's was about 3 eV too low, and that of an oxide of Al and Ti 1.5 eV too high. So a change in the barrier for electrons between insulators was no better than predicting none.", "caveats": ["By our own rule, a cell is partly crystallised if its cations' strongest Bragg peak is over half a perfect crystal's. Glassy ones have 0.15 to 0.4 of it, and some lie between.", "The hybrid's gaps of these glasses can miss those of real films by about 2 eV either way. Silica's is 9.9 eV against a measured 8.9 (Afanas'ev and Stesmans, 2000), and MgO's barriers on GaN are 2.3 eV for holes and 0.1 for electrons, against a measured 1.2 and 2.8 (Supardan and colleagues, 2019)."], "quench_ps": 13.8, "partly_crystallised": false, "strongest_bragg_peak_of_the_cations": 0.396, "barriers_ev": {"electrons": 0.209, "holes": 2.311}, "r2scan_gap_at_one_k_point_ev": 2.286, "largest_force_left_ev_angstrom": 0.05, "structure_from_learned_potential": {"lattice_angstrom": [[9.228, 5.328, 0.0], [-9.228, 5.328, 0.0], [0.0, 0.0, 45.981]], "sites_fractional": [["Si", 0.0048, 0.5115, 0.5968], ["Si", 0.1716, 0.8392, 0.596], ["Si", 0.9917, 0.9933, 0.5986], ["Si", 0.1596, 0.3338, 0.5979], ["Si", 0.3368, 0.6699, 0.5955], ["Si", 0.3277, 0.1675, 0.5948], ["Si", 0.4989, 0.5018, 0.5955], ["Si", 0.6671, 0.8306, 0.5973], ["Si", 0.503, 0.01, 0.5965], ["Si", 0.6732, 0.3404, 0.5978], ["Si", 0.8348, 0.6699, 0.593], ["Si", 0.8328, 0.1679, 0.595], ["C", 0.1712, 0.6723, 0.5825], ["C", 0.3349, 0.0039, 0.5817], ["C", 0.1593, 0.1664, 0.5836], ["C", 0.33, 0.4993, 0.5827], ["C", 0.503, 0.8391, 0.5838], ["C", 0.5008, 0.3345, 0.5835], ["C", 0.6651, 0.6667, 0.5811], ["C", 0.831, 0.9987, 0.5827], ["C", 0.6682, 0.1718, 0.5825], ["C", 0.8366, 0.5032, 0.5819], ["C", 0.0046, 0.837, 0.582], ["C", 0.999, 0.3396, 0.5828], ["Si", 0.1671, 0.6674, 0.5413], ["Si", 0.3335, 0.0003, 0.5411], ["Si", 0.1644, 0.1663, 0.542], ["Si", 0.3322, 0.4993, 0.5415], ["Si", 0.501, 0.8348, 0.5419], ["Si", 0.5006, 0.3336, 0.5418], ["Si", 0.6661, 0.6668, 0.5408], ["Si", 0.8329, 0.9993, 0.5417], ["Si", 0.6667, 0.1676, 0.5415], ["Si", 0.8339, 0.4997, 0.5411], ["Si", 0.0014, 0.8348, 0.5412], ["Si", 0.0, 0.3349, 0.5416], ["C", 0.1667, 0.5, 0.5277], ["C", 0.3333, 0.8333, 0.5277], ["C", 0.1667, 1.0, 0.5277], ["C", 0.3333, 0.3333, 0.5277], ["C", 0.5, 0.6667, 0.5277], ["C", 0.5, 0.1667, 0.5277], ["C", 0.6667, 0.5, 0.5277], ["C", 0.8333, 0.8333, 0.5277], ["C", 0.6667, 1.0, 0.5277], ["C", 0.8333, 0.3333, 0.5277], ["C", 0.0, 0.6667, 0.5277], ["C", 0.0, 0.1667, 0.5277], ["Si", 0.1667, 0.5, 0.4865], ["Si", 0.3333, 0.8333, 0.4865], ["Si", 0.1667, 1.0, 0.4865], ["Si", 0.3333, 0.3333, 0.4865], ["Si", 0.5, 0.6667, 0.4865], ["Si", 0.5, 0.1667, 0.4865], ["Si", 0.6667, 0.5, 0.4865], ["Si", 0.8333, 0.8333, 0.4865], ["Si", 0.6667, 1.0, 0.4865], ["Si", 0.8333, 0.3333, 0.4865], ["Si", 0.0, 0.6667, 0.4865], ["Si", 0.0, 0.1667, 0.4865], ["C", 0.1667, 0.6667, 0.4728], ["C", 0.3333, 0.0, 0.4728], ["C", 0.1667, 0.1667, 0.4728], ["C", 0.3333, 0.5, 0.4728], ["C", 0.5, 0.8333, 0.4728], ["C", 0.5, 0.3333, 0.4728], ["C", 0.6667, 0.6667, 0.4728], ["C", 0.8333, 0.0, 0.4728], ["C", 0.6667, 0.1667, 0.4728], ["C", 0.8333, 0.5, 0.4728], ["C", 0.0, 0.8333, 0.4728], ["C", 0.0, 0.3333, 0.4728], ["Si", 0.1667, 0.6667, 0.4317], ["Si", 0.3333, 0.0, 0.4317], ["Si", 0.1667, 0.1667, 0.4317], ["Si", 0.3333, 0.5, 0.4317], ["Si", 0.5, 0.8333, 0.4317], ["Si", 0.5, 0.3333, 0.4317], ["Si", 0.6667, 0.6667, 0.4317], ["Si", 0.8333, 0.0, 0.4317], ["Si", 0.6667, 0.1667, 0.4317], ["Si", 0.8333, 0.5, 0.4317], ["Si", 0.0, 0.8333, 0.4317], ["Si", 0.0, 0.3333, 0.4317], ["C", 1.0, 0.5, 0.4181], ["C", 0.1667, 0.8333, 0.4181], ["C", 0.0, 0.0, 0.4181], ["C", 0.1667, 0.3333, 0.4181], ["C", 0.3333, 0.6667, 0.4181], ["C", 0.3333, 0.1667, 0.4181], ["C", 0.5, 0.5, 0.4181], ["C", 0.6667, 0.8333, 0.4181], ["C", 0.5, 1.0, 0.4181], ["C", 0.6667, 0.3333, 0.4181], ["C", 0.8333, 0.6667, 0.4181], ["C", 0.8333, 0.1667, 0.4181], ["Si", 1.0, 0.5, 0.377], ["Si", 0.1667, 0.8333, 0.377], ["Si", 0.0, 0.0, 0.377], ["Si", 0.1667, 0.3333, 0.377], ["Si", 0.3333, 0.6667, 0.377], ["Si", 0.3333, 0.1667, 0.377], ["Si", 0.5, 0.5, 0.377], ["Si", 0.6667, 0.8333, 0.377], ["Si", 0.5, 1.0, 0.377], ["Si", 0.6667, 0.3333, 0.377], ["Si", 0.8333, 0.6667, 0.377], ["Si", 0.8333, 0.1667, 0.377], ["C", 0.1667, 0.6667, 0.3632], ["C", 0.3333, 0.0, 0.3632], ["C", 0.1667, 0.1667, 0.3632], ["C", 0.3333, 0.5, 0.3632], ["C", 0.5, 0.8333, 0.3632], ["C", 0.5, 0.3333, 0.3632], ["C", 0.6667, 0.6667, 0.3632], ["C", 0.8333, 0.0, 0.3632], ["C", 0.6667, 0.1667, 0.3632], ["C", 0.8333, 0.5, 0.3632], ["C", 0.0, 0.8333, 0.3632], ["C", 0.0, 0.3333, 0.3632], ["H", 0.1667, 0.6667, 0.34], ["H", 0.3333, 0.0, 0.34], ["H", 0.1667, 0.1667, 0.34], ["H", 0.3333, 0.5, 0.34], ["H", 0.5, 0.8333, 0.34], ["H", 0.5, 0.3333, 0.34], ["H", 0.6667, 0.6667, 0.34], ["H", 0.8333, 0.0, 0.34], ["H", 0.6667, 0.1667, 0.34], ["H", 0.8333, 0.5, 0.34], ["H", 0.0, 0.8333, 0.34], ["H", 0.0, 0.3333, 0.34], ["Si", 0.0024, 0.5042, 0.0006], ["Si", 0.1673, 0.8367, 0.0001], ["Si", 0.0007, 0.0034, 0.9993], ["Si", 0.1687, 0.3364, 0.0008], ["Si", 0.3326, 0.6671, 0.0031], ["Si", 0.3362, 0.1726, 0.0002], ["Si", 0.4982, 0.5014, 0.0002], ["Si", 0.6659, 0.8365, 0.0004], ["Si", 0.5003, 0.004, 0.0013], ["Si", 0.6702, 0.3419, 0.9983], ["Si", 0.8304, 0.6641, 0.9989], ["Si", 0.8398, 0.173, 0.9997], ["C", 0.1679, 0.671, 0.0147], ["C", 0.334, 0.0044, 0.0134], ["C", 0.1674, 0.168, 0.0138], ["C", 0.3334, 0.5008, 0.0148], ["C", 0.5008, 0.8371, 0.0147], ["C", 0.5027, 0.3371, 0.0137], ["C", 0.6659, 0.6691, 0.0128], ["C", 0.8335, 0.0022, 0.0132], ["C", 0.6695, 0.172, 0.0119], ["C", 0.8344, 0.5024, 0.0141], ["C", 0.9977, 0.8345, 0.0125], ["C", 0.0031, 0.3375, 0.0142], ["Si", 0.1664, 0.6673, 0.0552], ["Si", 0.3333, 0.0008, 0.0547], ["Si", 0.1667, 0.1666, 0.0548], ["Si", 0.3331, 0.4996, 0.0554], ["Si", 0.5004, 0.8342, 0.0553], ["Si", 0.5008, 0.3341, 0.0546], ["Si", 0.6667, 0.667, 0.0544], ["Si", 0.8335, 0.0003, 0.0545], ["Si", 0.6675, 0.1682, 0.0541], ["Si", 0.8332, 0.5003, 0.0546], ["Si", 0.9992, 0.8333, 0.0541], ["Si", 0.0005, 0.334, 0.0549], ["C", 0.1667, 0.5, 0.0683], ["C", 0.3333, 0.8333, 0.0683], ["C", 0.1667, 1.0, 0.0683], ["C", 0.3333, 0.3333, 0.0683], ["C", 0.5, 0.6667, 0.0683], ["C", 0.5, 0.1667, 0.0683], ["C", 0.6667, 0.5, 0.0683], ["C", 0.8333, 0.8333, 0.0683], ["C", 0.6667, 1.0, 0.0683], ["C", 0.8333, 0.3333, 0.0683], ["C", 0.0, 0.6667, 0.0683], ["C", 0.0, 0.1667, 0.0683], ["Si", 0.1667, 0.5, 0.1095], ["Si", 0.3333, 0.8333, 0.1095], ["Si", 0.1667, 1.0, 0.1095], ["Si", 0.3333, 0.3333, 0.1095], ["Si", 0.5, 0.6667, 0.1095], ["Si", 0.5, 0.1667, 0.1095], ["Si", 0.6667, 0.5, 0.1095], ["Si", 0.8333, 0.8333, 0.1095], ["Si", 0.6667, 1.0, 0.1095], ["Si", 0.8333, 0.3333, 0.1095], ["Si", 0.0, 0.6667, 0.1095], ["Si", 0.0, 0.1667, 0.1095], ["C", 0.1667, 0.6667, 0.1232], ["C", 0.3333, 0.0, 0.1232], ["C", 0.1667, 0.1667, 0.1232], ["C", 0.3333, 0.5, 0.1232], ["C", 0.5, 0.8333, 0.1232], ["C", 0.5, 0.3333, 0.1232], ["C", 0.6667, 0.6667, 0.1232], ["C", 0.8333, 0.0, 0.1232], ["C", 0.6667, 0.1667, 0.1232], ["C", 0.8333, 0.5, 0.1232], ["C", 0.0, 0.8333, 0.1232], ["C", 0.0, 0.3333, 0.1232], ["Si", 0.1667, 0.6667, 0.1643], ["Si", 0.3333, 0.0, 0.1643], ["Si", 0.1667, 0.1667, 0.1643], ["Si", 0.3333, 0.5, 0.1643], ["Si", 0.5, 0.8333, 0.1643], ["Si", 0.5, 0.3333, 0.1643], ["Si", 0.6667, 0.6667, 0.1643], ["Si", 0.8333, 0.0, 0.1643], ["Si", 0.6667, 0.1667, 0.1643], ["Si", 0.8333, 0.5, 0.1643], ["Si", 0.0, 0.8333, 0.1643], ["Si", 0.0, 0.3333, 0.1643], ["C", 1.0, 0.5, 0.1779], ["C", 0.1667, 0.8333, 0.1779], ["C", 0.0, 0.0, 0.1779], ["C", 0.1667, 0.3333, 0.1779], ["C", 0.3333, 0.6667, 0.1779], ["C", 0.3333, 0.1667, 0.1779], ["C", 0.5, 0.5, 0.1779], ["C", 0.6667, 0.8333, 0.1779], ["C", 0.5, 1.0, 0.1779], ["C", 0.6667, 0.3333, 0.1779], ["C", 0.8333, 0.6667, 0.1779], ["C", 0.8333, 0.1667, 0.1779], ["Si", 1.0, 0.5, 0.219], ["Si", 0.1667, 0.8333, 0.219], ["Si", 0.0, 0.0, 0.219], ["Si", 0.1667, 0.3333, 0.219], ["Si", 0.3333, 0.6667, 0.219], ["Si", 0.3333, 0.1667, 0.219], ["Si", 0.5, 0.5, 0.219], ["Si", 0.6667, 0.8333, 0.219], ["Si", 0.5, 1.0, 0.219], ["Si", 0.6667, 0.3333, 0.219], ["Si", 0.8333, 0.6667, 0.219], ["Si", 0.8333, 0.1667, 0.219], ["C", 0.1667, 0.6667, 0.2328], ["C", 0.3333, 0.0, 0.2328], ["C", 0.1667, 0.1667, 0.2328], ["C", 0.3333, 0.5, 0.2328], ["C", 0.5, 0.8333, 0.2328], ["C", 0.5, 0.3333, 0.2328], ["C", 0.6667, 0.6667, 0.2328], ["C", 0.8333, 0.0, 0.2328], ["C", 0.6667, 0.1667, 0.2328], ["C", 0.8333, 0.5, 0.2328], ["C", 0.0, 0.8333, 0.2328], ["C", 0.0, 0.3333, 0.2328], ["H", 0.1667, 0.6667, 0.256], ["H", 0.3333, 0.0, 0.256], ["H", 0.1667, 0.1667, 0.256], ["H", 0.3333, 0.5, 0.256], ["H", 0.5, 0.8333, 0.256], ["H", 0.5, 0.3333, 0.256], ["H", 0.6667, 0.6667, 0.256], ["H", 0.8333, 0.0, 0.256], ["H", 0.6667, 0.1667, 0.256], ["H", 0.8333, 0.5, 0.256], ["H", 0.0, 0.8333, 0.256], ["H", 0.0, 0.3333, 0.256], ["Ta", 0.9268, 0.8296, 0.776], ["O", 0.8386, 0.6733, 0.6277], ["O", 0.6322, 0.2696, 0.827], ["O", 0.3089, 0.1481, 0.6301], ["O", 0.9324, 0.6191, 0.9168], ["Ta", 0.3112, 0.2898, 0.7111], ["O", 0.7686, 0.349, 0.9071], ["O", 0.8154, 0.6443, 0.9638], ["O", 0.0364, 0.4853, 0.8744], ["Ta", 0.4212, 0.88, 0.7647], ["O", 0.6757, 0.3618, 0.963], ["O", 0.3831, 0.9676, 0.8558], ["O", 0.308, 0.6228, 0.6823], ["O", 0.3706, 0.5188, 0.9095], ["Ta", 0.8178, 0.7783, 0.6602], ["O", 0.186, 0.2089, 0.9184], ["O", 0.6174, 0.9251, 0.7548], ["O", 0.0964, 0.9178, 0.797], ["O", 0.6374, 0.7262, 0.6822], ["O", 0.6624, 0.5321, 0.853], ["O", 0.3827, 0.678, 0.7703], ["O", 0.515, 0.096, 0.7622], ["O", 0.6936, 0.3548, 0.6327], ["Ta", 0.9687, 0.2384, 0.6619], ["O", 0.6684, 0.0941, 0.8728], ["O", 0.8707, 0.1844, 0.9649], ["O", 0.7981, 0.1852, 0.7911], ["O", 0.0221, 0.5491, 0.633], ["O", 0.5121, 0.871, 0.9072], ["Ta", 0.5484, 0.5685, 0.8791], ["Ta", 0.518, 0.2655, 0.7718], ["Ta", 0.0133, 0.1762, 0.9392], ["O", 0.1766, 0.3315, 0.965], ["Ta", 0.3197, 0.3016, 0.8231], ["O", 0.7878, 0.6797, 0.7993], ["Ta", 0.2171, 0.5525, 0.8983], ["O", 0.1633, 0.5571, 0.8076], ["O", 0.1336, 0.3295, 0.6333], ["Ga", 0.8396, 0.4781, 0.6577], ["O", 0.3745, 0.4238, 0.8557], ["Ga", 0.0725, 0.6761, 0.9438], ["O", 0.5019, 0.0388, 0.6323], ["Ga", 0.0906, 0.676, 0.7308], ["O", 0.116, 0.7878, 0.8428], ["O", 0.2726, 0.4016, 0.74], ["Ta", 0.7431, 0.5045, 0.9305], ["O", 0.3819, 0.17, 0.6865], ["Ta", 0.2004, 0.6932, 0.6621], ["O", 0.1232, 0.2374, 0.6892], ["Ta", 0.0951, 0.6046, 0.8393], ["Ta", 0.2502, 0.973, 0.8254], ["O", 0.9761, 0.7266, 0.7505], ["O", 0.4131, 0.4483, 0.685], ["O", 0.9, 0.2575, 0.8486], ["O", 0.3186, 0.8784, 0.6788], ["Ta", 0.4821, 0.8298, 0.9462], ["Ta", 0.4651, 0.6128, 0.6622], ["O", 0.0095, 0.5129, 0.9658], ["Ta", 0.872, 0.2739, 0.8901], ["O", 0.465, 0.3179, 0.7384], ["O", 0.5986, 0.9524, 0.8263], ["Ta", 0.985, 0.0471, 0.7114], ["Ta", 0.3644, 0.3344, 0.9374], ["O", 0.4936, 0.9894, 0.9648], ["O", 0.8661, 0.9061, 0.7427], ["O", 0.2798, 0.8267, 0.7377], ["O", 0.17, 0.8389, 0.9649], ["O", 0.4817, 0.4897, 0.9649], ["O", 0.5654, 0.7389, 0.8657], ["O", 0.2352, 0.6962, 0.9224], ["O", 0.0897, 0.5211, 0.7492], ["O", 0.1689, 0.103, 0.7284], ["O", 0.8771, 0.9727, 0.7947], ["O", 0.1966, 0.849, 0.6323], ["O", 0.2918, 0.6779, 0.8645], ["O", 0.0021, 0.0244, 0.9636], ["O", 0.5167, 0.3679, 0.9133], ["O", 0.8381, 0.1676, 0.6302], ["O", 0.899, 0.5174, 0.8279], ["O", 0.4897, 0.5094, 0.6307], ["Ta", 0.7186, 0.4934, 0.8156], ["O", 0.9611, 0.9596, 0.6332], ["O", 0.2064, 0.3415, 0.7991], ["Ta", 0.2222, 0.4944, 0.7693], ["O", 0.3411, 0.6703, 0.6315], ["O", 0.9375, 0.1694, 0.7384], ["O", 0.0663, 0.6454, 0.6913], ["O", 0.3456, 0.1916, 0.9646], ["Ta", 0.3598, 0.0451, 0.6566], ["Ta", 0.8092, 0.0473, 0.7662], ["O", 0.802, 0.6058, 0.677], ["O", 0.6618, 0.8018, 0.6325], ["O", 0.6456, 0.8388, 0.9639], ["Ta", 0.721, 0.1597, 0.8289], ["O", 0.355, 0.1563, 0.799], ["O", 0.5065, 0.4155, 0.8035], ["O", 0.2222, 0.121, 0.8442], ["O", 0.7122, 0.4072, 0.7773], ["O", 0.0568, 0.3687, 0.9154], ["O", 0.9656, 0.8907, 0.6879], ["Ta", 0.5091, 0.8978, 0.8645], ["O", 0.3428, 0.6683, 0.9674], ["O", 0.8713, 0.1123, 0.9089], ["O", 0.3398, 0.8924, 0.7999], ["O", 0.8564, 0.0652, 0.6831], ["O", 0.9093, 0.3614, 0.6755], ["O", 0.6829, 0.6272, 0.9103]]}, "structure_after_r2scan": {"lattice_angstrom": [[9.228, 5.328, 0.0], [-9.228, 5.328, 0.0], [0.0, 0.0, 45.981]], "sites_fractional": [["Si", 0.0052, 0.5072, 0.596], ["Si", 0.1711, 0.8338, 0.5954], ["Si", 0.9933, 0.9899, 0.5978], ["Si", 0.1607, 0.33, 0.5971], ["Si", 0.3328, 0.6638, 0.5943], ["Si", 0.3264, 0.1641, 0.5946], ["Si", 0.499, 0.5005, 0.5956], ["Si", 0.6618, 0.83, 0.5958], ["Si", 0.5011, 0.0058, 0.5958], ["Si", 0.6748, 0.3382, 0.5982], ["Si", 0.8323, 0.667, 0.5932], ["Si", 0.8338, 0.1641, 0.5954], ["C", 0.1696, 0.6683, 0.5815], ["C", 0.334, 0.0015, 0.5816], ["C", 0.1594, 0.1632, 0.583], ["C", 0.3301, 0.4956, 0.5822], ["C", 0.4981, 0.8357, 0.5826], ["C", 0.501, 0.3322, 0.5842], ["C", 0.6644, 0.666, 0.5812], ["C", 0.8309, 0.9958, 0.5826], ["C", 0.6687, 0.1688, 0.583], ["C", 0.8359, 0.5013, 0.582], ["C", 0.0033, 0.8325, 0.582], ["C", 0.9987, 0.3354, 0.5827], ["Si", 0.1668, 0.6669, 0.5408], ["Si", 0.3334, 0.9999, 0.5409], ["Si", 0.1644, 0.1657, 0.5417], ["Si", 0.3322, 0.4985, 0.5413], ["Si", 0.4998, 0.8343, 0.5413], ["Si", 0.5007, 0.3333, 0.542], ["Si", 0.6659, 0.6666, 0.5408], ["Si", 0.833, 0.9988, 0.5415], ["Si", 0.667, 0.1673, 0.5416], ["Si", 0.8337, 0.4995, 0.5412], ["Si", 0.0012, 0.8338, 0.5412], ["Si", 0.9998, 0.334, 0.5416], ["C", 0.1667, 0.5, 0.5277], ["C", 0.3333, 0.8333, 0.5277], ["C", 0.1667, 1.0, 0.5277], ["C", 0.3333, 0.3333, 0.5277], ["C", 0.5, 0.6667, 0.5277], ["C", 0.5, 0.1667, 0.5277], ["C", 0.6667, 0.5, 0.5277], ["C", 0.8333, 0.8333, 0.5277], ["C", 0.6667, 1.0, 0.5277], ["C", 0.8333, 0.3333, 0.5277], ["C", 0.0, 0.6667, 0.5277], ["C", 0.0, 0.1667, 0.5277], ["Si", 0.1667, 0.5, 0.4865], ["Si", 0.3333, 0.8333, 0.4865], ["Si", 0.1667, 1.0, 0.4865], ["Si", 0.3333, 0.3333, 0.4865], ["Si", 0.5, 0.6667, 0.4865], ["Si", 0.5, 0.1667, 0.4865], ["Si", 0.6667, 0.5, 0.4865], ["Si", 0.8333, 0.8333, 0.4865], ["Si", 0.6667, 1.0, 0.4865], ["Si", 0.8333, 0.3333, 0.4865], ["Si", 0.0, 0.6667, 0.4865], ["Si", 0.0, 0.1667, 0.4865], ["C", 0.1667, 0.6667, 0.4728], ["C", 0.3333, 0.0, 0.4728], ["C", 0.1667, 0.1667, 0.4728], ["C", 0.3333, 0.5, 0.4728], ["C", 0.5, 0.8333, 0.4728], ["C", 0.5, 0.3333, 0.4728], ["C", 0.6667, 0.6667, 0.4728], ["C", 0.8333, 0.0, 0.4728], ["C", 0.6667, 0.1667, 0.4728], ["C", 0.8333, 0.5, 0.4728], ["C", 0.0, 0.8333, 0.4728], ["C", 0.0, 0.3333, 0.4728], ["Si", 0.1667, 0.6667, 0.4317], ["Si", 0.3333, 0.0, 0.4317], ["Si", 0.1667, 0.1667, 0.4317], ["Si", 0.3333, 0.5, 0.4317], ["Si", 0.5, 0.8333, 0.4317], ["Si", 0.5, 0.3333, 0.4317], ["Si", 0.6667, 0.6667, 0.4317], ["Si", 0.8333, 0.0, 0.4317], ["Si", 0.6667, 0.1667, 0.4317], ["Si", 0.8333, 0.5, 0.4317], ["Si", 0.0, 0.8333, 0.4317], ["Si", 0.0, 0.3333, 0.4317], ["C", 1.0, 0.5, 0.4181], ["C", 0.1667, 0.8333, 0.4181], ["C", 0.0, 0.0, 0.4181], ["C", 0.1667, 0.3333, 0.4181], ["C", 0.3333, 0.6667, 0.4181], ["C", 0.3333, 0.1667, 0.4181], ["C", 0.5, 0.5, 0.4181], ["C", 0.6667, 0.8333, 0.4181], ["C", 0.5, 1.0, 0.4181], ["C", 0.6667, 0.3333, 0.4181], ["C", 0.8333, 0.6667, 0.4181], ["C", 0.8333, 0.1667, 0.4181], ["Si", 1.0, 0.5, 0.377], ["Si", 0.1667, 0.8333, 0.377], ["Si", 0.0, 0.0, 0.377], ["Si", 0.1667, 0.3333, 0.377], ["Si", 0.3333, 0.6667, 0.377], ["Si", 0.3333, 0.1667, 0.377], ["Si", 0.5, 0.5, 0.377], ["Si", 0.6667, 0.8333, 0.377], ["Si", 0.5, 1.0, 0.377], ["Si", 0.6667, 0.3333, 0.377], ["Si", 0.8333, 0.6667, 0.377], ["Si", 0.8333, 0.1667, 0.377], ["C", 0.1667, 0.6667, 0.3632], ["C", 0.3333, 0.0, 0.3632], ["C", 0.1667, 0.1667, 0.3632], ["C", 0.3333, 0.5, 0.3632], ["C", 0.5, 0.8333, 0.3632], ["C", 0.5, 0.3333, 0.3632], ["C", 0.6667, 0.6667, 0.3632], ["C", 0.8333, 0.0, 0.3632], ["C", 0.6667, 0.1667, 0.3632], ["C", 0.8333, 0.5, 0.3632], ["C", 0.0, 0.8333, 0.3632], ["C", 0.0, 0.3333, 0.3632], ["H", 0.1667, 0.6667, 0.34], ["H", 0.3333, 0.0, 0.34], ["H", 0.1667, 0.1667, 0.34], ["H", 0.3333, 0.5, 0.34], ["H", 0.5, 0.8333, 0.34], ["H", 0.5, 0.3333, 0.34], ["H", 0.6667, 0.6667, 0.34], ["H", 0.8333, 0.0, 0.34], ["H", 0.6667, 0.1667, 0.34], ["H", 0.8333, 0.5, 0.34], ["H", 0.0, 0.8333, 0.34], ["H", 0.0, 0.3333, 0.34], ["Si", 0.0008, 0.5013, 0.0005], ["Si", 0.1682, 0.8356, 0.0006], ["Si", 0.9989, 0.9991, 0.0002], ["Si", 0.1674, 0.3326, 0.0007], ["Si", 0.3325, 0.6637, 0.0034], ["Si", 0.3353, 0.1683, 0.0001], ["Si", 0.4963, 0.4963, 0.999], ["Si", 0.6652, 0.833, 0.0005], ["Si", 0.4994, 0.0007, 0.0011], ["Si", 0.6695, 0.338, 0.9985], ["Si", 0.8325, 0.6628, 0.9989], ["Si", 0.8373, 0.1691, 0.0002], ["C", 0.1672, 0.6679, 0.0145], ["C", 0.3345, 0.0022, 0.0137], ["C", 0.1668, 0.1652, 0.0138], ["C", 0.333, 0.4973, 0.0145], ["C", 0.5003, 0.8344, 0.0148], ["C", 0.5018, 0.3339, 0.0134], ["C", 0.6653, 0.6652, 0.0121], ["C", 0.832, 0.9991, 0.0136], ["C", 0.668, 0.1686, 0.0121], ["C", 0.8338, 0.4998, 0.0141], ["C", 0.9983, 0.8321, 0.0129], ["C", 0.0021, 0.335, 0.0139], ["Si", 0.1662, 0.6667, 0.0551], ["Si", 0.3335, 0.0006, 0.0548], ["Si", 0.1667, 0.1663, 0.0547], ["Si", 0.3331, 0.4988, 0.0552], ["Si", 0.5003, 0.8339, 0.0554], ["Si", 0.5006, 0.3337, 0.0544], ["Si", 0.6663, 0.666, 0.0541], ["Si", 0.8329, 0.9996, 0.0547], ["Si", 0.667, 0.1675, 0.0542], ["Si", 0.833, 0.4998, 0.0546], ["Si", 0.9992, 0.8328, 0.0544], ["Si", 0.0005, 0.3338, 0.0548], ["C", 0.1667, 0.5, 0.0683], ["C", 0.3333, 0.8333, 0.0683], ["C", 0.1667, 1.0, 0.0683], ["C", 0.3333, 0.3333, 0.0683], ["C", 0.5, 0.6667, 0.0683], ["C", 0.5, 0.1667, 0.0683], ["C", 0.6667, 0.5, 0.0683], ["C", 0.8333, 0.8333, 0.0683], ["C", 0.6667, 1.0, 0.0683], ["C", 0.8333, 0.3333, 0.0683], ["C", 0.0, 0.6667, 0.0683], ["C", 0.0, 0.1667, 0.0683], ["Si", 0.1667, 0.5, 0.1095], ["Si", 0.3333, 0.8333, 0.1095], ["Si", 0.1667, 1.0, 0.1095], ["Si", 0.3333, 0.3333, 0.1095], ["Si", 0.5, 0.6667, 0.1095], ["Si", 0.5, 0.1667, 0.1095], ["Si", 0.6667, 0.5, 0.1095], ["Si", 0.8333, 0.8333, 0.1095], ["Si", 0.6667, 1.0, 0.1095], ["Si", 0.8333, 0.3333, 0.1095], ["Si", 0.0, 0.6667, 0.1095], ["Si", 0.0, 0.1667, 0.1095], ["C", 0.1667, 0.6667, 0.1232], ["C", 0.3333, 0.0, 0.1232], ["C", 0.1667, 0.1667, 0.1232], ["C", 0.3333, 0.5, 0.1232], ["C", 0.5, 0.8333, 0.1232], ["C", 0.5, 0.3333, 0.1232], ["C", 0.6667, 0.6667, 0.1232], ["C", 0.8333, 0.0, 0.1232], ["C", 0.6667, 0.1667, 0.1232], ["C", 0.8333, 0.5, 0.1232], ["C", 0.0, 0.8333, 0.1232], ["C", 0.0, 0.3333, 0.1232], ["Si", 0.1667, 0.6667, 0.1643], ["Si", 0.3333, 0.0, 0.1643], ["Si", 0.1667, 0.1667, 0.1643], ["Si", 0.3333, 0.5, 0.1643], ["Si", 0.5, 0.8333, 0.1643], ["Si", 0.5, 0.3333, 0.1643], ["Si", 0.6667, 0.6667, 0.1643], ["Si", 0.8333, 0.0, 0.1643], ["Si", 0.6667, 0.1667, 0.1643], ["Si", 0.8333, 0.5, 0.1643], ["Si", 0.0, 0.8333, 0.1643], ["Si", 0.0, 0.3333, 0.1643], ["C", 1.0, 0.5, 0.1779], ["C", 0.1667, 0.8333, 0.1779], ["C", 0.0, 0.0, 0.1779], ["C", 0.1667, 0.3333, 0.1779], ["C", 0.3333, 0.6667, 0.1779], ["C", 0.3333, 0.1667, 0.1779], ["C", 0.5, 0.5, 0.1779], ["C", 0.6667, 0.8333, 0.1779], ["C", 0.5, 1.0, 0.1779], ["C", 0.6667, 0.3333, 0.1779], ["C", 0.8333, 0.6667, 0.1779], ["C", 0.8333, 0.1667, 0.1779], ["Si", 1.0, 0.5, 0.219], ["Si", 0.1667, 0.8333, 0.219], ["Si", 0.0, 0.0, 0.219], ["Si", 0.1667, 0.3333, 0.219], ["Si", 0.3333, 0.6667, 0.219], ["Si", 0.3333, 0.1667, 0.219], ["Si", 0.5, 0.5, 0.219], ["Si", 0.6667, 0.8333, 0.219], ["Si", 0.5, 1.0, 0.219], ["Si", 0.6667, 0.3333, 0.219], ["Si", 0.8333, 0.6667, 0.219], ["Si", 0.8333, 0.1667, 0.219], ["C", 0.1667, 0.6667, 0.2328], ["C", 0.3333, 0.0, 0.2328], ["C", 0.1667, 0.1667, 0.2328], ["C", 0.3333, 0.5, 0.2328], ["C", 0.5, 0.8333, 0.2328], ["C", 0.5, 0.3333, 0.2328], ["C", 0.6667, 0.6667, 0.2328], ["C", 0.8333, 0.0, 0.2328], ["C", 0.6667, 0.1667, 0.2328], ["C", 0.8333, 0.5, 0.2328], ["C", 0.0, 0.8333, 0.2328], ["C", 0.0, 0.3333, 0.2328], ["H", 0.1667, 0.6667, 0.256], ["H", 0.3333, 0.0, 0.256], ["H", 0.1667, 0.1667, 0.256], ["H", 0.3333, 0.5, 0.256], ["H", 0.5, 0.8333, 0.256], ["H", 0.5, 0.3333, 0.256], ["H", 0.6667, 0.6667, 0.256], ["H", 0.8333, 0.0, 0.256], ["H", 0.6667, 0.1667, 0.256], ["H", 0.8333, 0.5, 0.256], ["H", 0.0, 0.8333, 0.256], ["H", 0.0, 0.3333, 0.256], ["Ta", 0.9418, 0.7866, 0.7714], ["O", 0.827, 0.67, 0.6281], ["O", 0.6383, 0.2331, 0.8265], ["O", 0.2989, 0.1387, 0.6298], ["O", 0.9621, 0.6214, 0.916], ["Ta", 0.352, 0.3142, 0.707], ["O", 0.7721, 0.339, 0.9068], ["O", 0.8293, 0.6465, 0.9635], ["O", 0.0339, 0.4575, 0.8739], ["Ta", 0.4432, 0.8583, 0.7596], ["O", 0.6781, 0.3566, 0.963], ["O", 0.3893, 0.9274, 0.8521], ["O", 0.4065, 0.721, 0.6792], ["O", 0.3517, 0.4895, 0.9086], ["Ta", 0.8837, 0.7847, 0.6626], ["O", 0.1691, 0.1855, 0.9192], ["O", 0.6393, 0.8987, 0.7503], ["O", 0.1187, 0.8741, 0.7895], ["O", 0.703, 0.7365, 0.6791], ["O", 0.662, 0.4971, 0.8505], ["O", 0.398, 0.6584, 0.7698], ["O", 0.5196, 0.0694, 0.7521], ["O", 0.7015, 0.3518, 0.6333], ["Ta", 0.9802, 0.2223, 0.6613], ["O", 0.6676, 0.0712, 0.8729], ["O", 0.8621, 0.1763, 0.9652], ["O", 0.7964, 0.1292, 0.7917], ["O", 0.0277, 0.5391, 0.6319], ["O", 0.5253, 0.8577, 0.9074], ["Ta", 0.5371, 0.5088, 0.878], ["Ta", 0.5275, 0.2374, 0.7656], ["Ta", 0.0026, 0.1605, 0.9404], ["O", 0.1714, 0.3227, 0.9647], ["Ta", 0.3272, 0.2624, 0.8185], ["O", 0.8027, 0.6332, 0.7949], ["Ta", 0.2065, 0.5332, 0.9005], ["O", 0.1818, 0.5255, 0.8087], ["O", 0.1382, 0.3184, 0.6326], ["Ga", 0.8617, 0.4592, 0.6565], ["O", 0.3761, 0.3803, 0.8518], ["Ga", 0.0955, 0.6817, 0.9446], ["O", 0.4975, 0.0283, 0.6322], ["Ga", 0.1035, 0.6339, 0.7285], ["O", 0.1239, 0.755, 0.837], ["O", 0.3045, 0.4032, 0.7389], ["Ta", 0.7785, 0.5028, 0.9319], ["O", 0.4193, 0.1975, 0.6827], ["Ta", 0.2349, 0.708, 0.6613], ["O", 0.1556, 0.2432, 0.6885], ["Ta", 0.0997, 0.5707, 0.8381], ["Ta", 0.2681, 0.9381, 0.8204], ["O", 0.9757, 0.6774, 0.7443], ["O", 0.4456, 0.4852, 0.6856], ["O", 0.9038, 0.2272, 0.8487], ["O", 0.2956, 0.887, 0.6808], ["Ta", 0.4813, 0.8242, 0.9463], ["Ta", 0.5208, 0.6565, 0.6593], ["O", 0.0038, 0.511, 0.9652], ["Ta", 0.8641, 0.2494, 0.8896], ["O", 0.5046, 0.3283, 0.7342], ["O", 0.6165, 0.9087, 0.83], ["Ta", 0.0364, 0.0532, 0.7123], ["Ta", 0.3501, 0.3168, 0.9369], ["O", 0.493, 0.9848, 0.9645], ["O", 0.9042, 0.8889, 0.7394], ["O", 0.2871, 0.7896, 0.736], ["O", 0.1771, 0.8427, 0.9654], ["O", 0.4754, 0.4772, 0.9636], ["O", 0.5491, 0.6857, 0.8684], ["O", 0.2526, 0.6967, 0.9227], ["O", 0.0981, 0.4869, 0.7504], ["O", 0.2198, 0.1203, 0.7279], ["O", 0.8816, 0.9176, 0.7924], ["O", 0.1971, 0.8398, 0.6317], ["O", 0.2891, 0.6505, 0.8656], ["O", 0.9935, 0.0108, 0.9645], ["O", 0.4665, 0.3301, 0.9062], ["O", 0.8435, 0.1567, 0.6307], ["O", 0.9046, 0.4781, 0.8259], ["O", 0.4969, 0.5147, 0.6308], ["Ta", 0.7229, 0.4519, 0.8137], ["O", 0.9707, 0.9567, 0.6329], ["O", 0.2123, 0.3034, 0.7954], ["Ta", 0.2399, 0.4722, 0.7694], ["O", 0.3302, 0.6535, 0.6301], ["O", 0.9705, 0.1513, 0.7414], ["O", 0.1165, 0.5934, 0.6903], ["O", 0.3424, 0.1795, 0.9643], ["Ta", 0.365, 0.0501, 0.6561], ["Ta", 0.8281, 0.0103, 0.7651], ["O", 0.887, 0.6198, 0.6766], ["O", 0.6361, 0.8092, 0.6309], ["O", 0.6442, 0.8328, 0.9641], ["Ta", 0.7243, 0.1205, 0.8299], ["O", 0.3673, 0.1235, 0.7937], ["O", 0.5152, 0.3817, 0.7998], ["O", 0.2309, 0.079, 0.8386], ["O", 0.7194, 0.359, 0.7759], ["O", 0.0433, 0.3518, 0.9171], ["O", 0.0437, 0.9123, 0.687], ["Ta", 0.5086, 0.8533, 0.865], ["O", 0.3429, 0.6625, 0.9678], ["O", 0.8657, 0.092, 0.9094], ["O", 0.3838, 0.8843, 0.7963], ["O", 0.8931, 0.0524, 0.684], ["O", 0.9098, 0.3341, 0.6762], ["O", 0.6836, 0.5741, 0.9089]]}, "definitions": "The barrier for holes is the channel's valence edge less the insulator's, and that for electrons is the insulator's conduction edge less the channel's. By our own rule, the glass's valence edge passes over one filled level for every 20 anions, which in oxides usually puts it 0.2 to 0.7 eV under the highest, and with nitrogen can put it further. Its conduction edge passes over up to as many empty levels that are spread over fewer than ten atoms.", "run_times": ["r²SCAN and HSE06 on the channel's crystal (8 atoms): 8 s on 16 vCPUs (Intel Xeon).", "melt, quench and vibrations of the glass with PET-MAD, 6 runs (102 atoms): 1,835 to 2,426 s each on 4 vCPUs (AMD EPYC).", "r²SCAN relaxation of the glass in the DFT code, 6 runs (102 atoms): 229 to 603 s each on 16 vCPUs (AMD EPYC).", "levels of the glass in the DFT code, once with HSE06 and twice with dielectric-dependent PBE0, 6 runs (102 atoms): 253 to 460 s each on 16 vCPUs (AMD EPYC, Intel Xeon).", "melt and quench of the insulator on the channel with PET-MAD, 10 runs (275 atoms): 1,042 to 1,812 s each on 16 vCPUs (AMD EPYC).", "r²SCAN relaxation of the stack in the DFT code, 10 runs (371 atoms): 186 to 407 s each on 16 vCPUs (AMD EPYC, Intel Xeon)."]}